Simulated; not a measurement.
{"formula": "Ba2InBiO", "space_group": "P2_1/m", "property": "lattice thermal conductivity", "of": {"temperature_K": 600}, "method": {"name": "the phonons' Boltzmann equation with three-phonon, four-phonon and isotope scattering, and wave-like tunnelling between branches, on forces from r²SCAN+rVV10", "program": "The DFT code, phono3py 4.13 and FourPhonon 1.3, with our own scripts for the force constants", "known_error": "In our tests near 300 K, some in PBEsol, crystals that were too anharmonic for this method or had imaginary modes came out at 0.3 to 4 times the measured value."}, "notes": ["The crystal is taken as perfectly ordered, and any mixing of its elements on one kind of site, as in a solid solution, would usually lower the conductivity, and greatly if their masses differ widely.", "An element's sites are numbered in the order in which the structure lists them.", "Wavevectors q are in the reciprocal axes of the conventional cell.", "The vibrations are calculated without spin–orbit coupling, which can shift them with such heavy atoms.", "The remaining notes are on the crystal's structure and ground state.", "Without spin–orbit coupling, the gap in r²SCAN+rVV10 of a compound of Pb, Bi or Po can be far wider than the real one, as it is in PbTe and Bi₂Te₃."], "caution": "Some of these results are doubtful; see the notes after them.", "structure": {"cell": {"a": 7.121, "b": 4.628, "c": 10.304, "beta": 104.8}, "sites": [["Ba", "2e", 0.1783, 0.25, 0.3962], ["Ba", "2e", 0.7046, 0.25, 0.9092], ["In", "2e", 0.6467, 0.25, 0.3309], ["Bi", "2e", 0.1771, 0.25, 0.7964], ["O", "2e", 0.3469, 0.25, 0.2157]], "relaxed_in": "r²SCAN+rVV10", "starting_structure": "a calculated one from the Alexandria database"}, "values": {"conductivity_W_per_m_K": null}, "ground_state": {"method": "r²SCAN+rVV10", "program": "dft", "energy_above_hull_meV_per_atom": 51, "magnetic_order": "none"}, "notes_on_the_results": {"notes": ["The conductivity isn't settled, since in displacements as large as thermal motion's at 600 K the cubic forces are 32.0% of the harmonic ones, and we trust force constants of the lattice at rest only up to 30%. Its phonons' widths are on average 4.1% of their frequencies. The fitted force constants give no imaginary phonon.", "The solution itself came to 0.95 W/(m K), as a mean over directions. That and the figures below may be far off, and count as no values. In our tests, crystals that were too anharmonic mostly came out at 0.4 to 0.9 times their measured conductivities, but CuI at 4 times. The force constants were fitted to the forces in 142 randomly displaced supercells, with Born charges found by perturbation theory with r²SCAN.", "By direction, the solution came to 0.84 W/(m K) along a, 1.30 along b and 0.67 along c, and its principal values are 0.67, 0.87 and 1.30. The lowest lies 5° from c.", "The heat capacity is 1.25 MJ/(m³ K). In displacements as large as classical thermal motion's, the cubic forces are 32% of the harmonic ones. The strongest bonds set that figure, which says little of a loosely held atom. Over all the modes, most of which carry little heat, the phonons' widths are on average 4.1% of their frequencies. Four-phonon collisions make 13% of the scattering of those that carry the heat.", "Half of the heat is carried by phonons below 31 cm⁻¹, and nine tenths below 83, in a spectrum that reaches 422 and whose widest gap runs from 140 to 218. Half is carried by free paths of over 13 nm, in modes that hold 1.4% of the heat capacity. Half is carried by phonons that are faster than 1.6 km/s, and half by those that live longer than 7.6 ps. These medians follow whichever modes still carry the heat, so more scattering can raise them.", "By frequency, in steps of 25 cm⁻¹ from zero, the shares of the heat are 42, 34, 12, 6, 1, 0, 0, 0, 0 and 1%, with 4% above 250. By branch, counted from the lowest at each wavevector, the first 6 carry 26, 21, 20, 6, 3 and 4%, and the other 24 together 20%.", "These are the 8 modes with the largest shares of the heat on this mesh of 945 wavevectors, each with its number of equivalent wavevectors, its frequency, speed and lifetime, and their joint share: branch 1 at q = (0, 1/15, 0), ×2, 8 cm⁻¹, 1.8 km/s, 140 ps, 2.5%; branch 3 at q = (0, 1/15, 0), ×2, 16 cm⁻¹, 3.3 km/s, 35 ps, 2.1%; branch 3 at q = (1/9, 1/15, 0), ×4, 23 cm⁻¹, 3.1 km/s, 19 ps, 1.9%; branch 3 at q = (1/9, 1/15, −1/7), ×4, 24 cm⁻¹, 3.0 km/s, 18 ps, 1.6%; branch 3 at q = (0, 0, 1/7), ×2, 13 cm⁻¹, 2.8 km/s, 37 ps, 1.5%; branch 3 at q = (1/9, 0, 0), ×2, 16 cm⁻¹, 3.0 km/s, 27 ps, 1.5%; branch 2 at q = (0, 1/15, 1/7), ×4, 11 cm⁻¹, 1.6 km/s, 57 ps, 1.4%; branch 2 at q = (1/9, 0, −1/7), ×2, 12 cm⁻¹, 1.8 km/s, 63 ps, 1.2%. The modes nearest Γ also stand for the longer waves that the mesh misses, so their shares, and those of the lowest frequencies, depend on the mesh.", "It would be 17% higher without four-phonon scattering, the same with one isotope of each element, and 1% lower by relaxation times, which treat every collision as resisting the flow. Tunnelling between modes gives 10% of it, or 0.10 W/(m K), which is left out of the shares of the heat above. Our own correction for the longest sound waves, which phono3py's mesh samples poorly, gives 10% of the conductivity. In grains of 100 nm, whose walls scatter every phonon, it is 0.77 W/(m K), or 81% as much. That includes 0.10 W/(m K) of tunnelling, which was calculated again with the walls' scattering added to the modes' widths. Of the heat in those grains, tunnelling aside, half is carried below 36 cm⁻¹ and nine tenths below 92, and the lowest three branches carry 60%. With tunnelling, the conductivity within such a grain is 0.69 W/(m K) along a, 1.06 along b and 0.54 along c. Tunnelling isn't calculated again for the mean values without four-phonon scattering and with one isotope of each element, but is held at 0.10 W/(m K).", "By the fitted force constants, the lowest optical mode at Γ is 32 cm⁻¹, moving the atoms mostly along a, with 42% of its kinetic energy on Bi, 32% on Ba (22% on Ba1 and 10% on Ba2) and 23% on In; and the lowest mode of the waves that double the cell, at q = (0, 0, 1/2), is 19 cm⁻¹, moving the atoms mostly along a, with 37% of its kinetic energy on Ba (28% on Ba1), 37% on Bi and 23% on In. Under 40 cm⁻¹ the fit can be off by tens of cm⁻¹, and can hide a weak instability. A mode can be low because its atoms are heavy, so these shares needn't show which atom is held most loosely.", "At 600 K its phonons are strongly damped. Heat then also shifts their frequencies, which is left out, and can change the value by a third or more.", "A separate calculation of its harmonic spectrum, by frozen waves, found no imaginary mode at its own wavevectors."]}, "run_times": {"this_property": ["Drawing of randomly displaced supercells: 2 s on 4 vCPUs (AMD EPYC).", "r²SCAN+rVV10 single point, 146 runs: from 15 s (40 atoms, 18 k-points) to 3.2 min (50 atoms, 40 k-points) on 16 vCPUs, summing to 1.9 h.", "r²SCAN DFPT permittivity and Born charges with their ground state (10 atoms, 120 k-points, further k-points of its own for the field's response): 3.1 min on 16 vCPUs (Intel Xeon).", "phono3py and FourPhonon, phonon Boltzmann transport with three-phonon scattering and randomly sampled four-phonon processes, after a fit of force constants to given forces (10 atoms, 945 three-phonon q-points): 4.7 min on 16 vCPUs (Intel Xeon).", "Together these used 33 vCPU-hours."]}}